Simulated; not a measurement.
{"formula": "AgSn2Bi", "space_group": "Cmcm", "property": "relaxed structure and formation energy", "method": {"name": "r²SCAN+rVV10", "program": "dft"}, "notes": ["The values with spin–orbit coupling rest on a further run, with no atom moved. All the others leave it out.", "The hull is built from a list of measured and predicted phases of these elements, in the same method. Most of those were relaxed by a learned potential and then loosely by DFT, which in a few left the potential's cell as it was.", "In our tests the cohesive energies of 22 transition metals missed by 0.4 eV per atom on average, and a compound carries its elements' errors in proportion.", "Without spin–orbit coupling, which lowers free atoms of Tl, Pb, Bi and Po, the cohesive energy is too high.", "The states at the Fermi level are averaged over about 0.1 eV.", "The formation energy is relative to fcc Ag, grey Sn and rhombohedral Bi.", "Our list of phases has no other structure of this formula, so none was compared."], "values": {"formation_energy_eV_per_atom": 0.129, "energy_above_hull_meV_per_atom": 129, "cohesive_energy_eV_per_atom": 3.03, "band_gap_eV": 0.0, "states_at_fermi_level_per_eV_per_atom": 0.4, "unenhanced_sommerfeld_coefficient_mJ_per_K2_per_mol_of_atoms": 0.93, "density_g_per_cm3": 9.04, "volume_Å3_per_atom": 25.46, "magnetic_order": "none", "formation_energy_with_spin_orbit_eV_per_atom": 0.12, "band_gap_with_spin_orbit_eV": 0.0, "states_at_fermi_level_with_spin_orbit_per_eV_per_atom": 0.39, "dimensions_of_bonding": 3, "is_polar": false, "nearest_neighbours_Å": {"Ag–Sn": 2.97, "Ag–Bi": 3.02}, "neighbours": {"Ag": "6 Sn (4 at 2.97 and 2 at 2.98 Å) and 3 Bi (1 at 3.02 and 2 at 3.31 Å)", "Sn": "3 Ag (2 at 2.97 and 1 at 2.98 Å), 3 Sn (1 at 3.09 and 2 at 3.30 Å) and 4 Bi (2 at 3.27 and 2 at 3.68 Å)", "Bi": "3 Ag (1 at 3.02 and 2 at 3.31 Å) and 8 Sn (4 at 3.27 and 4 at 3.68 Å)"}, "lowest_mixture_of_other_formulas": [{"formula": "Sn", "share_of_atoms": 0.5}, {"formula": "Ag", "share_of_atoms": 0.25}, {"formula": "Bi", "share_of_atoms": 0.25}], "energy_above_that_mixture_meV_per_atom": 129}, "structure": {"cell": {"a": 4.187, "b": 11.162, "c": 8.716}, "sites": [["Ag", "4c", 0, 0.2026, 0.25], ["Sn", "8f", 0, 0.3629, 0.524], ["Bi", "4c", 0, 0.9318, 0.25]], "relaxed_in": "r²SCAN+rVV10", "before_relaxation": {"source": "a calculated one from the Alexandria database", "space_group": "P2_1/m", "cell": {"a": 4.271, "b": 8.829, "c": 5.942, "beta": 109.51}, "sites": [["Ag", "2e", 0.2202, 0.25, 0.4257], ["Sn", "4f", 0.3547, 0.5337, 0.7283], ["Bi", "2e", 0.9296, 0.25, 0.8658]]}}, "notes_on_the_results": {"notes": ["DFT reaches this structure both by itself and after a learned potential has taken the relaxation's first steps. No distortion of lower symmetry was looked for, except any that an order of spins or orbitals brings, so the crystal may be unstable against one.", "The crystal's relaxation began in space group P2_1/m with 8 atoms in the primitive cell, and ended within 0.03 Å of the higher symmetry of space group Cmcm.", "No lower state came from starting with parallel or opposed spins."], "on_the_method": {"known_error": "On compounds with a large volume per atom in our tests, it missed measured formation enthalpies by 0.06 eV per atom and volumes by 1.7% on average. Its competing phases and elements may have used any of our builds. Put on one zero, their energies agreed within 0.13 meV per atom in nine of ten, but about one magnetic run in fifty ended in another state."}}, "run_times": {"relaxation_and_ground_state": ["The learned potential PET-MAD, first guess at the structure, which DFT may not use (8 atoms): 12 s on 4 vCPUs (Intel Xeon).", "r²SCAN+rVV10 single point, 6 runs (8 atoms): from 10 s (48 k-points, spin-polarised) to 17 s (168 k-points, light settings) on 4 vCPUs (Intel Xeon), summing to 86 s.", "r²SCAN+rVV10 single point, 8 runs: from 4 s (8 atoms, 140 k-points, spin-polarised, light settings) to 21 s (16 atoms, 80 k-points, spin-polarised, light settings) on 16 vCPUs, summing to 1.8 min.", "r²SCAN+rVV10 relaxation, 4 runs (8 atoms): from 4 s (216 k-points, 2 steps) to 28 s (216 k-points, 8 steps) on 16 vCPUs, summing to 49 s.", "r²SCAN+rVV10 single point with band energies (8 atoms, 210 k-points, bands at 345 k-points): 15 s on 16 vCPUs (Intel Xeon).", "r²SCAN+rVV10 single point with density of states (8 atoms, 108 k-points, 864-point k-mesh for the density of states): 17 s on 16 vCPUs (Intel Xeon).", "r²SCAN+rVV10+SOC single point with density of states (8 atoms, 108 k-points, 864-point k-mesh for the density of states): 20 s on 16 vCPUs (AMD EPYC).", "Together these used 62 vCPU-minutes."]}}